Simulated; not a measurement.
{"formula": "RuPdGaAl", "space_group": "Pmmm", "property": "Bader charges", "method": {"name": "r²SCAN, with Bader's analysis of the density", "program": "our DFT code", "known_error": "In our tests on over 100 crystals, our DFT code's and VASP's mean charges of an element differed by 0.01 e in the median, and by about 0.3 e at most, in perchlorates, where our DFT code's match a calculation with all the electrons."}, "notes": ["A Bader charge is not an oxidation state: in a salt it's usually smaller, and in an alloy it also counts how the atoms share the space.", "Our own script averages the atoms' charges, and gives any maximum of the density on a bond between two like atoms of a non-metal or metalloid to those atoms.", "Electrons between the atoms, as in an electride, count as an atom's unless the density has a maximum there."], "structure": {"cell": {"a": 3.08, "b": 4.203, "c": 4.226}, "sites": [["Ru", "1a", 0, 0, 0], ["Pd", "1g", 0, 0.5, 0.5], ["Ga", "1f", 0.5, 0.5, 0], ["Al", "1d", 0.5, 0, 0.5]], "relaxed_in": "r²SCAN", "starting_structure": "a calculated one from the Alexandria database"}, "values": {"mean_charges_e": {"Ru": -1.36, "Pd": -1.17, "Ga": 0.54, "Al": 1.99}, "mean_basin_volumes_Å3": {"Ru": 19.6, "Pd": 18.3, "Ga": 11.3, "Al": 5.6}}, "ground_state": {"method": "r²SCAN", "program": "our DFT code", "energy_above_hull_meV_per_atom": 26, "magnetic_order": "none"}, "run_times": {"this_property": ["Our DFT code, r²SCAN single point with Bader charges (4 atoms, 3,630 k-points): 31 s on 4 vCPUs (AMD EPYC)."]}}